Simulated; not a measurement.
{"formula": "NbMnNi", "space_group": "Imma", "property": "relaxed structure and formation energy", "method": {"name": "r²SCAN", "program": "dft", "known_error": "On magnetic metals in our tests, it missed measured formation enthalpies by 0.08 eV per atom and volumes by 2% on average. Its competing phases and elements may have used any of our builds. Put on one zero, their energies agreed within 0.13 meV per atom in nine of ten, but about one magnetic run in fifty ended in another state."}, "notes": ["A learned potential took the relaxation's first steps, and DFT finished it. No distortion of lower symmetry was looked for, except any that an order of spins or orbitals brings, so the crystal may be unstable against one.", "The hull is built from a list of measured and predicted phases of these elements, in the same method. Most of those were relaxed by a learned potential and then loosely by DFT, which in a few left the potential's cell as it was.", "In our tests the cohesive energies of 22 transition metals missed by 0.4 eV per atom on average, and a compound carries its elements' errors in proportion.", "The states at the Fermi level are averaged over about 0.1 eV.", "The formation energy is relative to bcc Nb, antiferromagnetic δ-Mn (lower in r²SCAN than its usual form) and ferromagnetic fcc Ni.", "r²SCAN can give a metal moments that are too large, or that the real one lacks, and can choose the wrong order."], "caution": "Some of these results are doubtful; see the notes after them.", "structure": {"cell": {"a": 4.891, "b": 4.922, "c": 6.816}, "sites": [["Nb", "4e", 0, 0.25, 0.6258], ["Mn", "4c", 0.25, 0.25, 0.25], ["Ni", "4a", 0, 0, 0]], "relaxed_in": "r²SCAN", "before_relaxation": {"source": "a calculated one from the Alexandria database", "space_group": "Imma", "cell": {"a": 4.68, "b": 4.829, "c": 6.972}, "sites": [["Nb", "4e", 0, 0.25, 0.6226], ["Mn", "4c", 0.25, 0.25, 0.25], ["Ni", "4a", 0, 0, 0]]}}, "values": {"formation_energy_eV_per_atom": -0.143, "energy_above_hull_meV_per_atom": 52, "cohesive_energy_eV_per_atom": 4.91, "band_gap_eV": 0.0, "states_at_fermi_level_per_eV_per_atom": 1.17, "unenhanced_sommerfeld_coefficient_mJ_per_K2_per_mol_of_atoms": 2.77, "density_g_per_cm3": 8.36, "volume_Å3_per_atom": 13.67, "magnetic_order": "antiferromagnetic", "kind_of_order_is_decided_in_this_method": true, "net_moment_μB_per_formula_unit": 0.0, "dimensions_of_bonding": 3, "is_polar": false, "nearest_neighbours_Å": {"Mn–Ni": 2.43, "Nb–Ni": 2.83}, "neighbours": {"Nb": "6 Ni (2 at 2.83 and 4 at 2.87 Å), 6 Mn (2 at 2.84 and 4 at 2.88 Å) and 4 Nb (2 at 2.97 and 2 at 3.00 Å)", "Mn": "4 Ni at 2.43 Å, 2 Mn at 2.45 Å and 6 Nb (2 at 2.84 and 4 at 2.88 Å) [icosahedron]", "Ni": "4 Mn at 2.43 Å, 2 Ni at 2.46 Å and 6 Nb (2 at 2.83 and 4 at 2.87 Å) [icosahedron]"}, "lowest_mixture_of_other_formulas": [{"formula": "MnNi", "space_group": "Pm-3m", "share_of_atoms": 0.667, "formation_energy_eV_per_atom": -0.292, "structure_is_from": "the Materials Project"}, {"formula": "Nb", "share_of_atoms": 0.333}], "energy_above_that_mixture_meV_per_atom": 52}, "notes_on_the_results": {"notes": ["Another structure of this formula, one built by analogy with a form of NbVNi, in space group Amm2, lies 7 meV per atom above the crystal.", "In its magnetic order, a distortion shifts atoms by up to 0.04 Å, which is averaged out in the structure that is given."]}, "run_times": {"relaxation_and_ground_state": ["The learned potential PET-OMat, first guess at the structure, which DFT may not use (6 atoms): 6 s on 4 vCPUs (AMD EPYC).", "r²SCAN single point (6 atoms, 5×5×5 k-mesh, spin-polarised): 28 s on 4 vCPUs (Intel Xeon).", "r²SCAN relaxation, 6 runs (spin-polarised): from 11 s (6 atoms, 8×8×8 k-mesh, 3 steps) to 80 s (24 atoms, 120 k-points, 6 steps) on 16 vCPUs (Intel Xeon), summing to 4.7 min.", "r²SCAN single point, 9 runs (spin-polarised): from 16 s (6 atoms, 384 k-points, light settings) to 40 s (6 atoms, 10×10×10 k-mesh) on 4 vCPUs (Intel Xeon), summing to 3.7 min.", "r²SCAN single point, 10 runs (spin-polarised): from 18 s (24 atoms, 128 k-points, light settings) to 51 s (24 atoms, 250 k-points) on 16 vCPUs (Intel Xeon), summing to 5.3 min.", "r²SCAN single point with band energies (24 atoms, 250 k-points, bands at 137 k-points, spin-polarised): 99 s on 16 vCPUs (Intel Xeon).", "Together these used 3.4 vCPU-hours."]}}